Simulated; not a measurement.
{"formula": "LaAlO3", "space_group": "Pm-3m", "property": "Seebeck coefficient against doping and temperature", "of": {"carriers": "holes"}, "method": {"name": "Boltzmann equation at a constant relaxation time, on r²SCAN's bands with spin–orbit coupling", "program": "The DFT code and BoltzTraP2 26.3.1", "known_error": "In our only tests with gaps over 1 eV in r²SCAN, on three oxides and TiCoSb, whose gaps reach 2.2 eV, it fell short of all 14 measured coefficients, typically by a third."}, "notes": ["BoltzTraP2 interpolated the bands from 146 k-points that symmetry leaves distinct, and misses further points near the edges by about 1 meV.", "Each mass is that of one parabolic band with as many holes and the same conductivity or Seebeck coefficient.", "While one sign of carrier conducts, the coefficient depends on how the relaxation time changes with energy, and not on its length. The second set of values has scattering in proportion to the density of states, which in doped crystals missed measurements by more, nearly always falling short, and sometimes had the wrong sign.", "Doping only moves the Fermi level in the static crystal's bands, which is crude at 10²¹ per cm³. Phonon drag and polarons are left out, and whether the crystal can be so doped or so heated isn't calculated.", "The remaining notes are on the crystal's structure and ground state.", "A measured crystal that otherwise matches it is reported with a distortion to a lower symmetry, which the calculated one lacks.", "The gap in r²SCAN is typically 20 to 30% too narrow, by our tests."], "caution": "Some of these results are doubtful; see the notes after them.", "values": {"net_doping_per_cm3": [1e+18, 1e+19, 1e+20, 1e+21], "seebeck_coefficient_microvolt_per_K": {"300 K": [741, 543, 346, 159], "600 K": [828, 630, 432, 240], "900 K": [881, 683, 485, 290]}, "seebeck_coefficient_with_scattering_by_density_of_states_microvolt_per_K": {"300 K": [683, 485, 292, 124], "600 K": [778, 580, 382, 192], "900 K": [833, 635, 437, 244]}, "conductivity_over_relaxation_time_1e18_per_ohm_m_s": {"300 K": [0.018, 0.18, 1.8, 17], "600 K": [0.016, 0.16, 1.6, 16], "900 K": [0.015, 0.15, 1.5, 15]}, "fermi_level_below_the_valence_band_top_eV": {"300 K": [-0.15, -0.09, -0.03, 0.04], "600 K": [-0.37, -0.25, -0.13, 0.0], "900 K": [-0.6, -0.42, -0.24, -0.06]}, "conductivity_mass_in_electron_masses": {"300 K": [1.6, 1.6, 1.6, 1.6], "600 K": [1.7, 1.7, 1.7, 1.8], "900 K": [1.8, 1.8, 1.8, 1.9]}, "seebeck_mass_in_electron_masses": {"300 K": [6.8, 6.8, 6.8, 6.6], "600 K": [6.7, 6.7, 6.7, 6.7], "900 K": [6.7, 6.7, 6.7, 6.7]}, "highest_power_factor_over_relaxation_time_1e10_W_per_m_K2_s": {"300 K": 44, "600 K": 92, "900 K": 130}, "doping_at_that_power_factor_per_cm3": {"300 K": 1e+21, "600 K": 1e+21, "900 K": 1e+21}, "seebeck_coefficient_at_that_power_factor_microvolt_per_K": {"300 K": 159, "600 K": 240, "900 K": 290}, "gap_of_these_bands_eV": 4.01}, "structure": {"cell": {"a": 3.787}, "sites": [["La", "1a", 0, 0, 0], ["Al", "1b", 0.5, 0.5, 0.5], ["O", "3c", 0, 0.5, 0.5]], "relaxed_in": "r²SCAN", "starting_structure": "a calculated one from the Materials Project"}, "ground_state": {"method": "r²SCAN", "program": "dft", "energy_above_hull_meV_per_atom": 0, "magnetic_order": "none"}, "notes_on_the_results": {"notes": ["The bands have a gap of 4.01 eV, against a gap of 4.02 eV without spin–orbit coupling. r²SCAN puts empty f bands too low and filled ones too high, so these results would be unreliable if the narrow f bands of La lay near a band edge, which this calculation doesn't tell.", "Within 0.3 eV of their top, the valence bands have maxima at R (one valley, shared by 2 bands), at R (one valley, 0.02 eV lower), at Γ (one valley, shared by 2 bands, 0.08 eV lower) and at Γ (one valley, 0.22 eV lower). Valleys with a barrier of under 15 meV between them count as one.", "The highest power factor is sought among the dopings of 10¹⁷ to 10²¹ per cm³ that give the coefficient the carriers' own sign, and leave the Fermi level within 0.5 eV of the gap. At 300, 600 and 900 K it is still rising at one of those limits."]}, "run_times": {"this_property": ["r²SCAN+SOC single point with band energies, 3 runs (5 atoms, 256 k-points): from 11 s (bands at 17 k-points) to 27 s (bands at 125 k-points) on 4 vCPUs, summing to 53 s.", "BoltzTraP2, band interpolation and Boltzmann transport (5 atoms, 6 bands, 146 irreducible k-points): 9 s on 4 vCPUs (Intel Xeon).", "BoltzTraP2, band interpolation and search for valleys (5 atoms, 6 bands, 146 irreducible k-points): 3 s on 4 vCPUs (Intel Xeon).", "Together these used 4.3 vCPU-minutes."]}}